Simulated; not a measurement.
{"formula": "BaZrS3", "space_group": "Pnma", "property": "relaxed structure and ground state", "method": {"name": "revPBE", "program": "dft", "in_general": "The crystal is relaxed with density functional theory in a plane-wave PAW code, using revPBE, a GGA functional, with spin. DFT starts from a learned potential's guess (PET-MAD or PET-OMat) where that lies near the starting structure, and from the starting structure too where the guess goes far. A few collinear magnetic orders are tried wherever a moment survives, and the relaxation keeps the starting symmetry unless such an order lowers it. All this is at 0 K, for perfectly ordered crystals, without zero-point energy, spin–orbit coupling, a Hubbard U or long-range dispersion forces."}, "values": {"volume_Å3_per_atom": 25.8, "density_g_per_cm3": 4.18, "formation_energy_eV_per_atom": -1.788, "band_gap_eV": 1.12, "least_direct_gap_eV": 1.12, "magnetic_order": "none"}, "structure": {"cell": {"a": 7.211, "b": 10.098, "c": 7.087}, "sites": [["Ba", "4c", 0.0497, 0.25, 0.4891], ["Zr", "4a", 0, 0, 0], ["S", "4c", 0.4924, 0.25, 0.5641], ["S", "8d", 0.2117, 0.5336, 0.7117]], "relaxed_in": "revPBE", "starting_structure": "a calculated one from the Materials Project", "before_relaxation": {"space_group": "Pnma", "cell": {"a": 7.134, "b": 10.042, "c": 7.064}, "sites": [["Ba", "4c", 0.043, 0.25, 0.4912], ["Zr", "4a", 0, 0, 0], ["S", "4c", 0.4942, 0.25, 0.5609], ["S", "8d", 0.2133, 0.5318, 0.7134]]}}, "notes_on_the_results": {"notes": ["Relaxed BaZrS₃: space group Pnma, 20 atoms in the primitive cell, 25.80 Å³ per atom, 4.18 g/cm³", "Neighbours: Ba has 10 S (8 at 3.19 to 3.47 and 2 at 3.94 to 4.05 Å) [2 more S at 4.32 Å]. Zr has 6 S (4 at 2.57 and 2 at 2.59 Å) [ZrS₆ octahedron]. S1 has 2 Zr at 2.57 Å (159° apart) and 4 Ba (2 at 3.19 to 3.24 and 2 at 3.94 to 4.05 Å). S2 has 2 Zr at 2.57 and 2.59 Å (157° apart) and 3 Ba (1 at 3.22, 1 at 3.41 and 1 at 3.47 Å).", "Formation energy: −1.788 eV per atom, from bcc Ba (space group Im-3m), hcp Zr (space group P6_3/mmc) and orthorhombic S₈ (space group Fddd).", "Magnetism: no moments survive from a start with parallel spins.", "Band gap (revPBE): 1.12 eV, direct, at Γ."]}, "run_times": {"this_calculation": ["revPBE single point, 2 runs (20 atoms): 28 s (24 k-points, spin-polarised) and 31 s (90 k-points) on 4 vCPUs (Intel Xeon).", "revPBE relaxation (20 atoms, 24 k-points, 5 steps): 47 s on 4 vCPUs (Intel Xeon).", "revPBE single point with band energies (20 atoms, 24 k-points, bands at 42 k-points): 6 s on 16 vCPUs (AMD EPYC).", "revPBE single point with band energies (20 atoms, 24 k-points, bands at 18 k-points): 25 s on 4 vCPUs (Intel Xeon).", "Together these used 10 vCPU-minutes."]}}